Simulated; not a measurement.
{"formula": "Ce3AuS6", "space_group": "Cmc2_1", "property": "orbital make-up of the electronic states", "method": {"name": "r²SCAN, with Löwdin's projections of the states", "program": "our DFT code", "known_error": "In our tests on 61 crystals, our DFT code and VASP agreed within 0.05 eV on a centre and 1 point on a share nine times in ten, but another choice of orbitals often changes a share by 10 to 60% of itself, and typically moves a centre by 0.1 eV, or by 0.3 for an early metal's d and 0.7 for a metal's p."}, "notes": ["Our DFT code projects the states on free atoms' orbitals, made orthogonal by Löwdin's method, and our own script averages over energy, so counts and shares are approximate.", "A shell's centre is the mean energy of the middle 80% of its filled states, over all its element's atoms, and its marks are the means around their 10% and 90% points. Its count includes its share of the bonds, so a formally empty shell has one too.", "Energies are from the valence-band top, and states are counted down to −12 eV, or −17 for Ce 5d and S 3p. A shell may have gaps between its marks, so its centre is a mean and needn't be a level. Weight in a distant band can pull a mark far out, and the centre too.", "The shares of the highest filled and the lowest empty state are means over any states that are degenerate with them. Those within 0.3 eV can differ, since a flatter band nearby can outweigh that state.", "The rest of the states lies in shells that aren't named, such as most elements' outer s, or in no orbital, as between the atoms. Most metals' empty p shells aren't projected on, so their neighbours' counts and shares take in part of that weight.", "The d shell of Ce is wide enough to take in part of the neighbours' states, so its weight in the filled states can be too high.", "These states are calculated without spin–orbit coupling, which would split Au 5d and Ce 4f.", "The remaining notes are on the crystal's structure and ground state.", "r²SCAN leaves the 4f electron of trivalent Ce at the Fermi level, which can make an insulator a metal. A partly filled 4f shell has several states in r²SCAN, and a calculation can end in one that is up to 0.1 eV per atom above the lowest.", "Beside the open 4f shell of trivalent Ce, Eu or Yb, the gap in r²SCAN usually opens at the 4f levels, and was 4 to 8 times too narrow in our tests on five oxides.", "r²SCAN can choose the wrong magnetic order, or give one to a crystal that really has none."], "caution": "The crystal's structure or ground state is in some doubt; see the notes after the results.", "structure": {"cell": {"a": 10.839, "b": 13.347, "c": 6.603}, "sites": [["Ce", "4a", 0, 0.1083, 0], ["Ce", "8b", 0.1789, 0.3974, 0.0896], ["Au", "4a", 0, 0.2992, 0.6262], ["S", "4a", 0, 0.2732, 0.2633], ["S", "4a", 0, 0.4707, 0.7928], ["S", "8b", 0.1596, 0.0283, 0.2922], ["S", "8b", 0.1766, 0.2278, 0.831]], "relaxed_in": "r²SCAN", "starting_structure": "a calculated one from the Alexandria database"}, "values": {"filled_shells": {"Ce 5d": {"electrons_per_atom": 2.0, "centre_eV": null, "lower_mark_eV": null, "upper_mark_eV": -1.4}, "Ce 4f": {"electrons_per_atom": 1.1, "centre_eV": -1.03, "lower_mark_eV": -2.7, "upper_mark_eV": 0.0}, "Au 5d": {"electrons_per_atom": 9.5, "centre_eV": -3.47, "lower_mark_eV": -4.8, "upper_mark_eV": -0.9}, "S 3p": {"electrons_per_atom": 4.5, "centre_eV": -2.73, "lower_mark_eV": -4.5, "upper_mark_eV": -1.0}}, "shares_within_0.3_eV_of_the_valence_band_top_percent": {"Ce 4f": 95, "S 3p": 3, "Ce 5d": 1, "Au 5d": 1, "the rest": 1}, "shares_within_0.3_eV_of_the_conduction_band_bottom_percent": {"Ce 4f": 95, "S 3p": 2, "Ce 5d": 1, "the rest": 1}, "shares_of_the_highest_filled_state_percent": {"Ce 4f": 87, "S 3p": 8, "Au 5d": 3, "Ce 5d": 2, "the rest": 1}, "shares_of_the_lowest_empty_state_percent": {"Ce 4f": 92, "S 3p": 5, "Ce 5d": 2, "Au 5d": 1, "the rest": 1}}, "ground_state": {"method": "r²SCAN", "program": "our DFT code", "energy_above_hull_meV_per_atom": 70, "magnetic_order": "antiferromagnetic", "kind_of_order_is_decided_in_this_method": false}, "notes_on_the_results": {"notes": ["Part of Ce 5d lies far down, among the s bands, which pull its lower mark down to −12.3 eV, and can pull its centre too, which comes out at −4.12 eV, so neither is given as a value.", "The remaining notes are on the crystal's structure and ground state.", "The magnetic order is undecided, since the lowest states are too close to rank with confidence."]}, "run_times": {"this_property": ["Our DFT code, r²SCAN single point with density of states, 2 runs (20 atoms, 441-point k-mesh for the density of states, spin-polarised): 16 min (80 k-points) and 17 min (175 k-points) on 16 vCPUs (Intel Xeon)."]}}